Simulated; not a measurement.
{"series": "Ions by the loss of Cl from RuClX2, in the gas", "what_changes": "the ligand X", "about": "These values are gathered from the members' own records, and the series may have further members that aren't given here. A pair of members is compared in the methods that have both. The methods disagree on it if two put it in opposite orders, each by more than any stated margin, and it's otherwise too close to tell if one is within that margin. Signs are counted likewise. A percentage is null where the mean size is within the margin. Agreement between methods doesn't show that they're right.", "quantities": [{"quantity": "the threshold at 0 K of dissociative attachment, with the electron on what is lost, in eV", "methods_and_checks": ["A threshold is the least energy that an electron has to bring for the parts at rest, with no barrier or resonance calculated, and a negative one means that the step gives out energy. Single points in PySCF, in a triple-zeta basis with diffuse functions (quadruple zeta for CCSD(T)), on ωB97X-D3(BJ) structures, with a shared spin–orbit shift and, unless the value is vertical, zero-point energy. A member may never have been made. Each ion has the lowest form that any start reached. Other isomers weren't searched for, and may lie lower. Thresholds of attachment aren't checked against measurements."], "members": [{"member": "e⁻ + RuH2Cl → RuH2 + Cl⁻ (X = H)", "note": "One start of RuH2Cl rearranged or fell apart, and ended 0.3 eV lower in the search's def2-SVP. The values are for the intact form.", "ωB97M-V": -0.19, "PBE0-D3(BJ)": -0.14, "r²SCAN-D4": -0.01, "B2GP-PLYP-D3(BJ)": -0.1, "CCSD(T)": -0.12}, {"member": "e⁻ + RuF2Cl → RuF2 + Cl⁻ (X = F)", "ωB97M-V": -1.16, "PBE0-D3(BJ)": -1.0, "r²SCAN-D4": -0.81, "B2GP-PLYP-D3(BJ)": -1.13, "CCSD(T)": -1.18}, {"member": "e⁻ + RuClBr2 → RuBr2 + Cl⁻ (X = Br)", "ωB97M-V": -1.2, "PBE0-D3(BJ)": -0.97, "r²SCAN-D4": -0.68, "B2GP-PLYP-D3(BJ)": -0.93, "CCSD(T)": -1.06}], "agreement": {"margin": 0.05, "all methods": {"on_each_member's_sign": {"agree": 2, "disagree": 0, "too_close_to_tell": 1}, "on_each_pair's_order": {"agree": 2, "disagree": 0, "too_close_to_tell": 1}}, "PBE0-D3(BJ) against ωB97M-V": {"on_each_member's_sign": {"agree": 3, "disagree": 0}, "on_each_pair's_order": {"agree": 2, "disagree": 0, "too_close_to_tell": 1}, "mean_difference": 0.147, "mean_absolute_difference_as_percent_of_the_mean_size": 17.3, "mean_absolute_difference_in_changes_between_members_as_percent_of_their_mean_size": 17.8}, "r²SCAN-D4 against ωB97M-V": {"on_each_member's_sign": {"agree": 2, "disagree": 0, "too_close_to_tell": 1}, "on_each_pair's_order": {"agree": 2, "disagree": 0, "too_close_to_tell": 1}, "mean_difference": 0.35, "mean_absolute_difference_as_percent_of_the_mean_size": 41.2, "mean_absolute_difference_in_changes_between_members_as_percent_of_their_mean_size": 33.7}, "B2GP-PLYP-D3(BJ) against ωB97M-V": {"on_each_member's_sign": {"agree": 3, "disagree": 0}, "on_each_pair's_order": {"agree": 2, "disagree": 0, "too_close_to_tell": 1}, "mean_difference": 0.13, "mean_absolute_difference_as_percent_of_the_mean_size": 15.3, "mean_absolute_difference_in_changes_between_members_as_percent_of_their_mean_size": 23.8}, "CCSD(T) against ωB97M-V": {"on_each_member's_sign": {"agree": 3, "disagree": 0}, "on_each_pair's_order": {"agree": 2, "disagree": 0, "too_close_to_tell": 1}, "mean_difference": 0.0633, "mean_absolute_difference_as_percent_of_the_mean_size": 9.0, "mean_absolute_difference_in_changes_between_members_as_percent_of_their_mean_size": 15.8}}}, {"quantity": "the threshold at 0 K of dissociative ionisation, in eV", "methods_and_checks": ["A threshold is the least energy that an electron has to bring for the parts at rest, with no barrier or resonance calculated, and a negative one means that the step gives out energy. Single points in PySCF, in a triple-zeta basis with diffuse functions (quadruple zeta for CCSD(T)), on ωB97X-D3(BJ) structures, with a shared spin–orbit shift and, unless the value is vertical, zero-point energy. A member may never have been made. Each ion has the lowest form that any start reached. Other isomers weren't searched for, and may lie lower. The check that follows covers only the members that are marked as within it. On 16 measured thresholds of dissociative ionisation (of halomethanes, three hydrides and three carbonyls), ωB97M-V is off by a mean of 0.25 eV (2.1%), which passes the limit of 3% that was set beforehand, as do its trends."], "members": [{"member": "e⁻ + RuH2Cl → RuH2⁺ (rearranged) + Cl + 2 e⁻ (X = H)", "note": "RuH2⁺ has 1 new H–H contact at a bonding distance (0.82 Å). So this value isn't comparable with an intact ion's. One start of RuH2Cl rearranged or fell apart, and ended 0.3 eV lower in the search's def2-SVP. The values are for the intact form.", "ωB97M-V": 10.72, "PBE0-D3(BJ)": 10.83, "r²SCAN-D4": 11.25, "B2GP-PLYP-D3(BJ)": 10.75, "CCSD(T)": 10.82}, {"member": "e⁻ + RuF2Cl → RuF2⁺ + Cl + 2 e⁻ (X = F)", "ωB97M-V": 12.72, "PBE0-D3(BJ)": 12.83, "r²SCAN-D4": 12.97, "B2GP-PLYP-D3(BJ)": 12.78, "CCSD(T)": 12.84}, {"member": "e⁻ + RuClBr2 → RuBr2⁺ + Cl + 2 e⁻ (X = Br)", "note": "The methods disagree on the spin of RuBr2⁺: the sextet is lower in r²SCAN-D4, by up to 0.02 eV. The relaxed RuBr2⁺ is taken as the quartet in every method.", "ωB97M-V": 11.8, "PBE0-D3(BJ)": 11.8, "r²SCAN-D4": 11.92, "B2GP-PLYP-D3(BJ)": 11.78, "CCSD(T)": 11.81}], "agreement": {"margin": 0.05, "all methods": {"on_each_member's_sign": {"agree": 3, "disagree": 0}, "on_each_pair's_order": {"agree": 3, "disagree": 0}}, "PBE0-D3(BJ) against ωB97M-V": {"on_each_member's_sign": {"agree": 3, "disagree": 0}, "on_each_pair's_order": {"agree": 3, "disagree": 0}, "mean_difference": 0.0733, "mean_absolute_difference_as_percent_of_the_mean_size": 0.6, "mean_absolute_difference_in_changes_between_members_as_percent_of_their_mean_size": 5.5}, "r²SCAN-D4 against ωB97M-V": {"on_each_member's_sign": {"agree": 3, "disagree": 0}, "on_each_pair's_order": {"agree": 3, "disagree": 0}, "mean_difference": 0.3, "mean_absolute_difference_as_percent_of_the_mean_size": 2.6, "mean_absolute_difference_in_changes_between_members_as_percent_of_their_mean_size": 20.5}, "B2GP-PLYP-D3(BJ) against ωB97M-V": {"on_each_member's_sign": {"agree": 3, "disagree": 0}, "on_each_pair's_order": {"agree": 3, "disagree": 0}, "mean_difference": 0.0233, "mean_absolute_difference_as_percent_of_the_mean_size": 0.3, "mean_absolute_difference_in_changes_between_members_as_percent_of_their_mean_size": 4.0}, "CCSD(T) against ωB97M-V": {"on_each_member's_sign": {"agree": 3, "disagree": 0}, "on_each_pair's_order": {"agree": 3, "disagree": 0}, "mean_difference": 0.0767, "mean_absolute_difference_as_percent_of_the_mean_size": 0.7, "mean_absolute_difference_in_changes_between_members_as_percent_of_their_mean_size": 5.5}}}, {"quantity": "the threshold at 0 K of dissociative attachment, with the electron on what remains, in eV", "methods_and_checks": ["A threshold is the least energy that an electron has to bring for the parts at rest, with no barrier or resonance calculated, and a negative one means that the step gives out energy. Single points in PySCF, in a triple-zeta basis with diffuse functions (quadruple zeta for CCSD(T)), on ωB97X-D3(BJ) structures, with a shared spin–orbit shift and, unless the value is vertical, zero-point energy. A member may never have been made. Each ion has the lowest form that any start reached. Other isomers weren't searched for, and may lie lower. Thresholds of attachment aren't checked against measurements."], "members": [{"member": "e⁻ + RuH2Cl → RuH2⁻ + Cl (X = H)", "note": "One start of RuH2Cl rearranged or fell apart, and ended 0.3 eV lower in the search's def2-SVP. The values are for the intact form.", "ωB97M-V": 2.34, "PBE0-D3(BJ)": 2.51, "r²SCAN-D4": 2.71, "B2GP-PLYP-D3(BJ)": 2.43, "CCSD(T)": 2.33}, {"member": "e⁻ + RuF2Cl → RuF2⁻ + Cl (X = F)", "ωB97M-V": 0.41, "PBE0-D3(BJ)": 0.7, "r²SCAN-D4": 0.88, "B2GP-PLYP-D3(BJ)": 0.38, "CCSD(T)": 0.34}, {"member": "e⁻ + RuClBr2 → RuBr2⁻ + Cl (X = Br)", "ωB97M-V": -0.51, "PBE0-D3(BJ)": -0.06, "r²SCAN-D4": 0.32, "B2GP-PLYP-D3(BJ)": -0.23, "CCSD(T)": -0.33}], "agreement": {"margin": 0.05, "all methods": {"on_each_member's_sign": {"agree": 2, "disagree": 1}, "on_each_pair's_order": {"agree": 3, "disagree": 0}}, "PBE0-D3(BJ) against ωB97M-V": {"on_each_member's_sign": {"agree": 3, "disagree": 0}, "on_each_pair's_order": {"agree": 3, "disagree": 0}, "mean_difference": 0.303, "mean_absolute_difference_as_percent_of_the_mean_size": 27.9, "mean_absolute_difference_in_changes_between_members_as_percent_of_their_mean_size": 9.8}, "r²SCAN-D4 against ωB97M-V": {"on_each_member's_sign": {"agree": 2, "disagree": 1}, "on_each_pair's_order": {"agree": 3, "disagree": 0}, "mean_difference": 0.557, "mean_absolute_difference_as_percent_of_the_mean_size": 51.2, "mean_absolute_difference_in_changes_between_members_as_percent_of_their_mean_size": 16.1}, "B2GP-PLYP-D3(BJ) against ωB97M-V": {"on_each_member's_sign": {"agree": 3, "disagree": 0}, "on_each_pair's_order": {"agree": 3, "disagree": 0}, "mean_difference": 0.113, "mean_absolute_difference_as_percent_of_the_mean_size": 12.3, "mean_absolute_difference_in_changes_between_members_as_percent_of_their_mean_size": 10.9}, "CCSD(T) against ωB97M-V": {"on_each_member's_sign": {"agree": 3, "disagree": 0}, "on_each_pair's_order": {"agree": 3, "disagree": 0}, "mean_difference": 0.0333, "mean_absolute_difference_as_percent_of_the_mean_size": 8.0, "mean_absolute_difference_in_changes_between_members_as_percent_of_their_mean_size": 8.8}}}]}